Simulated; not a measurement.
{"formula": "Nb4FeSi3", "space_group": "I4/mcm", "property": "magnetic moments under pressure", "method": {"name": "r²SCAN, from cells of slightly less and more volume with the shape and atoms relaxed, at 0 K", "program": "dft", "known_error": "In our tests of r²SCAN on three strongly magnetic metals, the net moment's fall with pressure was within 12% of the measured one in two of them, but three times too small in YFe₂, and in 29 crystals whose d ln m/d ln V was 1 or more, another meta-GGA found no magnetic order in half, and typically differed by a factor of two in the rest."}, "notes": ["The remaining notes are on the crystal's structure and ground state.", "r²SCAN puts the magnetic metals Cr, Fe and Co too low in energy beside many of their compounds, so one that has been made can seem unstable, most of all where that element is among its competing phases.", "r²SCAN can give a metal moments that are too large, or that the real one lacks, and can choose the wrong order."], "structure": {"cell": {"a": 9.922, "c": 4.906}, "sites": [["Nb", "16k", 0.083, 0.2174, 0], ["Fe", "4b", 0, 0.5, 0.25], ["Si", "4a", 0, 0, 0.25], ["Si", "8h", 0.1518, 0.6518, 0]], "relaxed_in": "r²SCAN", "starting_structure": "a calculated one from the Alexandria database"}, "values": {"log_moment_slope_with_log_volume": 0.95, "hydrostatic_bulk_modulus_GPa": 195}, "ground_state": {"method": "r²SCAN", "program": "dft", "energy_above_hull_meV_per_atom": 29, "magnetic_order": "ferromagnetic"}, "notes_on_the_results": {"notes": ["With 2% less and more volume (steps of 0.02 in ln V), and the shape and atoms relaxed, in the same magnetic order, the pressure changes by +4.07 and −3.74 GPa, which is a bulk modulus of 195 GPa. Each 1% of volume changes a by 0.33% and c by 0.33%.", "The integral of the spin density's size, which is 0.41 μB per atom, changes by −1.91% when squeezed and by +1.89% when stretched, so d ln m/d ln V is 0.95. The net moment changes by −0.032 and +0.033 μB per formula unit."]}, "run_times": {"this_property": ["r²SCAN relaxation in a fixed cell, 5 runs (16 atoms, 360 k-points, spin-polarised): from 14 s to 40 s (both of those: 2 steps) on 16 vCPUs, summing to 2.5 min."]}}